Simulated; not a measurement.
{"conductor": "RuAl (CsCl type)", "space_group": "Pm-3m (221)", "shape": "a free-standing (110) film", "atoms_in_the_bare_cut's_repeat": "Al9Ru9", "cover_on_the_upper_face": "O", "nominal_thickness_nm_at_r²SCAN's_lattice": 1.9, "series": ["The (110) films of RuAl (CsCl type), with O on the upper face", "Covers on the 1.90 nm (110) film of RuAl (CsCl type)"], "about": "The ballistic conductance counts the channels that are open along the current, with the atoms at rest. It's the most that this perfect periodic structure could pass, with ideal contacts, and isn't a resistivity: a real line conducts far less once it's longer than a mean free path, and roughness can scatter its surface's states most.", "method": "Plane-wave PAW DFT in VASP, in r²SCAN, PBEsol and RPBE, at 450 eV, with the datasets O, Al and Ru_pv, about 13 Å of vacuum and no dipole correction. The structure is r²SCAN's, and in PBEsol and RPBE it's scaled evenly to that method's own bulk volume, without being relaxed again. The self-consistent run, which gives the work function, has a Gaussian smearing of 0.06 eV, and k-points that span 60 Å or more. In its fixed potential we took the bands and their slopes at 176 k-points in r²SCAN. Our own script then continued each level linearly across its cell of that mesh, found the chemical potential at 300 K, and averaged the number of open channels over the electrons' energies. The bulk's values are calculated likewise, along the same direction. The nominal thickness is that of a layer that holds the conductor's atoms at the bulk's mean volume for an atom. The adsorption energy is over the bare film and half of a molecule of O2, at 0 K and with no zero-point energy, so a negative one binds. 1 fΩ m² is 10⁻¹⁵ Ω m², and one quantum is 77.5 µS.", "structure_found_by": "It's a flat cut through the crystal. It keeps r²SCAN's bulk lattice along its plane, in the shortest repeat. PBEsol relaxed all its atoms, both as cut and from a shaken start with no symmetry. The shaken one ended no lower, to within 7 meV, so r²SCAN then relaxed the other. Longer repeats and other packings weren't searched, so it needn't be the lowest form, and a real film might reconstruct or break up. One O atom in each repeat was then set on the upper face at 6 places in turn, and the whole film was shaken and relaxed in PBEsol. Those ended up to 1.76 eV apart, and r²SCAN relaxed the lowest, in any symmetry that it nearly had and that cost it no energy. It did the same for the next that was over 0.02 eV higher, and this is the lower of the two. Other coverages, other orders and starts beneath the face weren't tried. The cover has one atom in each repeat of the bare film, or 7.9 per nm². It's perfectly ordered, so it changes the bands but scatters nothing. Its atoms lie 3.0 Å apart, in rows that are 4.2 Å apart and run at 0° to [001] and 90° to [1-10]. r²SCAN's relaxation has 0.1 eV of smearing, and k-points that span 40 Å or more. With those it also tried a start with parallel moments and one with mixed signs. The cell is 0.013 eV lower with moments, so it was relaxed again with them, and the other methods start from those. Each method's final run also started from larger moments, whose state is taken, with no further relaxation, if it's over 3 meV lower. Another magnetic order may be lower still. The bare film, with which it's compared, is magnetic.", "tests": "Our sums gave free electrons' exact conductance within 1% in one, two and three dimensions, but they can miscount at a node or a small gap, usually upwards, unless the mesh there is very fine. Several metals' bulk conductances are within about 1% of those that a second code, our DFT code, gave by another method, and CoSi's and CuAl2's within 3%. A finer mesh moved most tested bulks' by at most about 1%. In seven films, of Cu, Ru, Mo, NiAl, MoP, CoSi and NbAs, a cutoff of 600 eV, 5 Å more vacuum, denser k-points or a finer mesh for the bands moved r²SCAN's conductance by at most 1.1%, its excess energy by 0.4% and its work function by 0.03 eV (0.7%). ", "lab_check": "The conductance hasn't been checked against measurements. The work functions missed our check, on 24 clean faces of ten elements, in films of 1.5 nm or more, against Derry, Kern and Worth's recommended values (as arXiv:1902.07811 quotes them). On average r²SCAN's were 0.28 eV (5.9%) off, PBEsol's 0.20 eV (4.2%) and RPBE's 0.41 eV (8.7%), mostly too low, where our mark was 5%. Their changes between faces were 38 to 43% off, against a mark of 35%, though about 89% had the right sign.", "doubts": ["Some of these results are doubtful; see the notes after them."], "results": {"r²SCAN": {"ballistic_conductance_along": {"[001]": {"in_quanta_of_2e2_over_h_per_nm_of_width": 26.7, "per_area_of_the_cross_section_per_fOhm_m2": 1.09, "the_bulk's_per_fOhm_m2": 1.27, "over_the_bulk's": 0.86, "over_the_bare_film's": 0.926, "quanta_with_the_chemical_potential_shifted_by_eV": {"-0.2": 28.2, "-0.1": 27.4, "+0.1": 25.9, "+0.2": 23.3}, "percent_in_the_up_spin": 50, "conductivity_over_the_bulk's_if_all_states_had_one_lifetime": 0.672}, "[1-10]": {"in_quanta_of_2e2_over_h_per_nm_of_width": 19.4, "per_area_of_the_cross_section_per_fOhm_m2": 0.794, "the_bulk's_per_fOhm_m2": 1.36, "over_the_bulk's": 0.583, "over_the_bare_film's": 0.856, "quanta_with_the_chemical_potential_shifted_by_eV": {"-0.2": 21.3, "-0.1": 20.8, "+0.1": 18.1, "+0.2": 16.4}, "percent_in_the_up_spin": 47, "conductivity_over_the_bulk's_if_all_states_had_one_lifetime": 0.441}}, "density_of_states_at_the_chemical_potential_per_eV_and_atom_of_the_conductor": 0.747, "the_bulk's_density_of_states": 0.773, "mean_of_the_two_faces'_work_functions_eV": 5.29, "adsorption_energy_eV_per_atom": -3.31, "moments_in_the_atoms'_spheres_muB": {"least": -0.06, "most": 0.55, "sum": 1.21}}, "PBEsol": {"lengths_scaled_by": 0.9978, "ballistic_conductance_along": {"[001]": {"in_quanta_of_2e2_over_h_per_nm_of_width": 28.8, "per_area_of_the_cross_section_per_fOhm_m2": 1.18, "the_bulk's_per_fOhm_m2": 1.28, "over_the_bulk's": 0.919, "over_the_bare_film's": 0.959, "quanta_with_the_chemical_potential_shifted_by_eV": {"-0.2": 29.8, "-0.1": 27.9, "+0.1": 27.6, "+0.2": 24.9}, "conductivity_over_the_bulk's_if_all_states_had_one_lifetime": 0.685}, "[1-10]": {"in_quanta_of_2e2_over_h_per_nm_of_width": 19.8, "per_area_of_the_cross_section_per_fOhm_m2": 0.811, "the_bulk's_per_fOhm_m2": 1.37, "over_the_bulk's": 0.592, "over_the_bare_film's": 0.865, "quanta_with_the_chemical_potential_shifted_by_eV": {"-0.2": 21.4, "-0.1": 20.8, "+0.1": 18.4, "+0.2": 16.6}, "conductivity_over_the_bulk's_if_all_states_had_one_lifetime": 0.454}}, "density_of_states_at_the_chemical_potential_per_eV_and_atom_of_the_conductor": 0.849, "the_bulk's_density_of_states": 0.794, "mean_of_the_two_faces'_work_functions_eV": 5.28, "adsorption_energy_eV_per_atom": -3.22, "moments_in_the_atoms'_spheres_muB": "none"}, "RPBE": {"lengths_scaled_by": 1.0125, "ballistic_conductance_along": {"[001]": {"in_quanta_of_2e2_over_h_per_nm_of_width": 28.1, "per_area_of_the_cross_section_per_fOhm_m2": 1.13, "the_bulk's_per_fOhm_m2": 1.24, "over_the_bulk's": 0.914, "over_the_bare_film's": 0.965, "quanta_with_the_chemical_potential_shifted_by_eV": {"-0.2": 28.8, "-0.1": 27.4, "+0.1": 27.1, "+0.2": 23.8}, "conductivity_over_the_bulk's_if_all_states_had_one_lifetime": 0.679}, "[1-10]": {"in_quanta_of_2e2_over_h_per_nm_of_width": 19.4, "per_area_of_the_cross_section_per_fOhm_m2": 0.782, "the_bulk's_per_fOhm_m2": 1.33, "over_the_bulk's": 0.589, "over_the_bare_film's": 0.85, "quanta_with_the_chemical_potential_shifted_by_eV": {"-0.2": 21.0, "-0.1": 20.7, "+0.1": 18.2, "+0.2": 15.8}, "conductivity_over_the_bulk's_if_all_states_had_one_lifetime": 0.45}}, "density_of_states_at_the_chemical_potential_per_eV_and_atom_of_the_conductor": 0.912, "the_bulk's_density_of_states": 0.855, "mean_of_the_two_faces'_work_functions_eV": 5.08, "adsorption_energy_eV_per_atom": -2.81, "moments_in_the_atoms'_spheres_muB": "none"}}, "agreement_on_the_conductance_per_area": {"[001]": {"range_across_methods_as_percent_of_their_mean": 8, "it_is": "below the bulk's in every method"}, "[1-10]": {"range_across_methods_as_percent_of_their_mean": 4, "it_is": "below the bulk's in every method"}}, "inside_the_film": {"about": "In r²SCAN. The shares of the conductance along [001] weigh each state by its projections on the atoms' spheres, which favour d orbitals.", "layers": 9, "spacings_of_the_top_layers_in_the_bulk_and_here_A": [[2.109, 2.172], [2.109, 2.11], [2.109, 2.118]], "the_cover": {"atoms_per_nm2": 7.9, "height_over_the_conductor's_highest_atom_A": 0.87, "bonds_within_1.25_times_its_shortest_A": {"Al": [1.8, 1.8], "Ru": [2.15]}, "percent_of_the_conductance": 0.6}, "percent_of_the_conductance_by_layer_from_the_top": [["AlRu", 10.7], ["AlRu", 10.9], ["AlRu", 8.8], ["AlRu", 12.2], ["AlRu", 11.6], ["AlRu", 11.5], ["AlRu", 10.8], ["AlRu", 11.1], ["AlRu", 11.8]]}, "structure_in_r²SCAN": {"repeat_A": [[2.983, 0.0, 0.0], [0.0, 4.2186, 0.0]], "currents'_directions": {"[001]": [1.0, 0.0, 0.0], "[1-10]": [0.0, 1.0, 0.0]}, "atoms_A": [["Al", 1.492, 2.1, 7.529], ["Ru", 0.001, -0.01, 7.5], ["Al", 1.492, -0.011, 9.598], ["Ru", 0.001, 2.099, 9.615], ["Al", 1.492, 2.094, 11.711], ["Ru", 0.001, -0.016, 11.702], ["Al", 1.492, -0.021, 13.811], ["Ru", 0.001, 2.089, 13.822], ["Al", 1.492, 2.09, 15.939], ["Ru", 0.001, -0.018, 15.916], ["Al", 1.492, -0.022, 18.014], ["Ru", 0.001, 2.086, 18.053], ["Al", 1.492, 2.061, 20.182], ["Ru", 0.001, -0.045, 20.12], ["Al", 1.492, -0.099, 22.154], ["Ru", 0.001, 2.056, 22.368], ["Al", 1.492, 2.347, 24.7], ["Ru", 0.001, 0.211, 24.167], ["O", 0.001, 1.843, 25.573]], "their_moments_muB": [-0.01, 0.29, -0.01, 0.08, 0.0, -0.02, 0.0, -0.03, 0.0, -0.05, 0.0, -0.06, 0.0, -0.01, -0.01, 0.45, -0.01, 0.52, 0.0]}, "notes_on_the_results": {"doubts": ["It has moments in r²SCAN, unlike the bulk in these runs. r²SCAN tends to overestimate a metal's moments, so they may be too large or spurious.", "The methods differ by over half on the largest moment, which is part of their spread."]}, "run_times": ["r²SCAN relaxation of a bulk crystal, in VASP (2 atoms): 20 s on 16 vCPUs (AMD EPYC).", "r²SCAN bands of a bulk crystal, in VASP (2 atoms): 431 s on 16 vCPUs (Intel Xeon).", "PBEsol relaxation of a bulk crystal, in VASP, 2 runs (2 atoms): 6 to 12 s each on 16 vCPUs (AMD EPYC, Intel Xeon).", "PBEsol bands of a bulk crystal, in VASP (2 atoms): 132 s on 16 vCPUs (Intel Xeon).", "RPBE relaxation of a bulk crystal, in VASP, 2 runs (2 atoms): 7 to 16 s each on 16 vCPUs (AMD EPYC).", "RPBE bands of a bulk crystal, in VASP (2 atoms): 176 s on 16 vCPUs (Intel Xeon).", "PBEsol relaxation of a film, in VASP, 10 runs (18 to 19 atoms): 193 to 2,550 s each on 16 vCPUs (AMD EPYC, Intel Xeon).", "r²SCAN relaxation of a film, in VASP, 5 runs (18 to 19 atoms): 926 to 4,279 s each on 16 vCPUs (AMD EPYC, Intel Xeon).", "r²SCAN single point of a film, in VASP, 9 runs (18 to 19 atoms): 1,362 to 4,966 s each on 16 vCPUs (AMD EPYC, Intel Xeon).", "r²SCAN bands of a film, in VASP, 2 runs (18 to 19 atoms): 7,511 to 9,572 s each on 16 vCPUs (AMD EPYC, Intel Xeon).", "r²SCAN single point of a bulk crystal, in VASP (2 atoms): 220 s on 16 vCPUs (AMD EPYC).", "PBEsol bands of a film, in VASP, 2 runs (18 to 19 atoms): 2,502 to 3,483 s each on 16 vCPUs (AMD EPYC, Intel Xeon).", "PBEsol single point of a film, in VASP, 3 runs (18 to 19 atoms): 738 to 1,950 s each on 16 vCPUs (AMD EPYC, Intel Xeon).", "PBEsol single point of a bulk crystal, in VASP (2 atoms): 42 s on 16 vCPUs (AMD EPYC).", "RPBE bands of a film, in VASP, 2 runs (18 to 19 atoms): 3,038 to 3,466 s each on 16 vCPUs (AMD EPYC, Intel Xeon).", "RPBE single point of a film, in VASP, 3 runs (18 to 19 atoms): 1,406 to 2,640 s each on 16 vCPUs (AMD EPYC).", "RPBE single point of a bulk crystal, in VASP (2 atoms): 80 s on 16 vCPUs (AMD EPYC).", "r²SCAN relaxation of a molecule, in VASP, 2 runs (2 atoms): 24 to 63 s each on 16 vCPUs (AMD EPYC).", "r²SCAN single point of a molecule, in VASP (2 atoms): 34 s on 16 vCPUs (AMD EPYC).", "PBEsol relaxation of a molecule, in VASP, 2 runs (2 atoms): 14 to 30 s each on 16 vCPUs (AMD EPYC).", "PBEsol single point of a molecule, in VASP (2 atoms): 14 s on 16 vCPUs (AMD EPYC).", "RPBE relaxation of a molecule, in VASP, 2 runs (2 atoms): 17 to 28 s each on 16 vCPUs (AMD EPYC).", "RPBE single point of a molecule, in VASP (2 atoms): 13 s on 16 vCPUs (AMD EPYC)."]}